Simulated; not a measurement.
{"formula": "Sm3Ir4Sn13", "space_group": "Pm-3n", "property": "orbital make-up of the electronic states", "method": {"name": "r²SCAN, with Löwdin's projections of the states", "program": "our DFT code", "known_error": "In our tests on 61 crystals, our DFT code and VASP agreed within 0.05 eV on a centre and 1 point on a share nine times in ten, but another choice of orbitals often changes a share by 10 to 60% of itself, and typically moves a centre by 0.1 eV, or by 0.3 for an early metal's d and 0.7 for a metal's p."}, "notes": ["Our DFT code projects the states on free atoms' orbitals, made orthogonal by Löwdin's method, and our own script averages over energy, so counts and shares are approximate.", "A shell's centre is the mean energy of the middle 80% of its filled states, over all its element's atoms, and its marks are the means around their 10% and 90% points. Its count includes its share of the bonds, so a formally empty shell has one too.", "Energies are from the Fermi level, and states are counted down to −12 eV, or −17 for Sm 5d, Sn 5s and Sn 5p. A shell may have gaps between its marks, so its centre is a mean and needn't be a level. Weight in a distant band can pull a mark far out, and the centre too.", "Densities of states are of both spins, and are converged to about 5%, except beside narrow peaks and in dips. Those at the Fermi level are averaged over about 0.1 eV, so beside a steep edge they take in its tail.", "The rest of the states lies in shells that aren't named, such as most elements' outer s, or in no orbital, as between the atoms. Most metals' empty p shells aren't projected on, so their neighbours' counts and shares take in part of that weight.", "The d shell of Sm is wide enough to take in part of the neighbours' states, so its weight in the filled states and at the Fermi level can be too high.", "These states are calculated without spin–orbit coupling, which would split Ir 5d and Sn 5p.", "The remaining notes are on the crystal's structure and ground state.", "Sm is calculated as trivalent, with its 4f electrons held in the core, so their moment and levels are left out. Its PAW file is pslibrary's, regenerated with an added f projector that was set by agreement with VASP.", "The ground state's values with spin–orbit coupling are our DFT code's without it, plus the changes that VASP finds in r²SCAN, since our DFT code can't add it with our PAW files that hold 4f electrons in the core."], "values": {"filled_shells": {"Sm 5d": {"electrons_per_atom": 2.2, "centre_eV": -2.92, "lower_mark_eV": -7.8, "upper_mark_eV": -0.6}, "Ir 5d": {"electrons_per_atom": 8.2, "centre_eV": -3.17, "lower_mark_eV": -5.1, "upper_mark_eV": -1.5}, "Sn 5s": {"electrons_per_atom": 1.4, "centre_eV": -7.51, "lower_mark_eV": -10.2, "upper_mark_eV": -2.7}, "Sn 5p": {"electrons_per_atom": 2.6, "centre_eV": -3.45, "lower_mark_eV": -7.9, "upper_mark_eV": -0.8}}, "states_at_the_fermi_level_per_eV_per_atom": 0.34, "mean_states_per_eV_per_atom_in_ranges_from_the_fermi_level": {"−1.5 to 0 eV": 0.45, "−0.3 to 0 eV": 0.38, "0 to 0.3 eV": 0.19, "0 to 1.5 eV": 0.41}, "shares_at_the_fermi_level_percent": {"Sn 5p": 53, "Sm 5d": 18, "Ir 5d": 12, "Sn 5s": 9, "the rest": 8}, "states_at_the_fermi_level_per_eV_per_atom_of_its_element": {"Sm 5d": 0.41, "Ir 5d": 0.21, "Sn 5s": 0.045, "Sn 5p": 0.27}}, "structure": {"cell": {"a": 9.728}, "sites": [["Sm", "6c", 0.25, 0, 0.5], ["Ir", "8e", 0.25, 0.25, 0.25], ["Sn", "2a", 0, 0, 0], ["Sn", "24k", 0, 0.1519, 0.3071]], "relaxed_in": "r²SCAN", "starting_structure": "a calculated one from the Materials Project"}, "ground_state": {"method": "r²SCAN", "program": "our DFT code", "energy_above_hull_meV_per_atom": 0, "magnetic_order_without_4f_moments": "none"}, "notes_on_the_results": {"notes": ["Within 1.5 eV of the Fermi level the density of states, per eV and atom and averaged over about 0.1 eV, is highest (0.82) at +1.45 eV. Within 1.5 eV of the Fermi level it is lowest (0.084) at +0.20 eV."]}, "run_times": {"this_property": ["Our DFT code, r²SCAN single point with density of states (40 atoms, 4×4×4 k-mesh, 7×7×7 k-mesh for the density of states): 89 s on 16 vCPUs (Intel Xeon)."]}}